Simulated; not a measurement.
{"formula": "K6TeBr4", "space_group": "Cmcm", "property": "Bader charges", "method": {"name": "r²SCAN+rVV10, with Bader's analysis of the density", "program": "our DFT code", "known_error": "In our tests on over 100 crystals, our DFT code's and VASP's mean charges of an element differed by 0.01 e in the median, and by about 0.3 e at most, in perchlorates, where our DFT code's match a calculation with all the electrons."}, "notes": ["Sites are numbered by element in the order of the structure's list, and are given only where an element's atoms differ by 0.05 e or more.", "A Bader charge is not an oxidation state: in a salt it's usually smaller, and in an alloy it also counts how the atoms share the space.", "Our own script averages the atoms' charges, and gives any maximum of the density on a bond between two like atoms of a non-metal or metalloid to those atoms.", "The values leave out spin–orbit coupling.", "The remaining notes are on the crystal's structure and ground state.", "The gap in r²SCAN+rVV10 is typically 20 to 30% too narrow, by our tests."], "structure": {"cell": {"a": 4.769, "b": 15.118, "c": 22.897}, "sites": [["K", "4a", 0, 0, 0], ["K", "4c", 0, 0.187, 0.25], ["K", "8f", 0, 0.2649, 0.5924], ["K", "8f", 0, 0.4495, 0.1651], ["Te", "4c", 0, 0.8413, 0.25], ["Br", "8f", 0, 0.0923, 0.1267], ["Br", "8f", 0, 0.361, 0.0381]], "relaxed_in": "r²SCAN+rVV10", "starting_structure": "a calculated one from the Alexandria database"}, "values": {"mean_charges_e": {"K": 0.82, "Te": -1.52, "Br": -0.85}, "charges_of_unlike_sites_e": {"K1": 0.84, "K2": 0.79, "K3": 0.84, "K4": 0.81}, "mean_basin_volumes_Å3": {"K": 23.3, "Te": 70.2, "Br": 48.6}}, "ground_state": {"method": "r²SCAN+rVV10", "program": "our DFT code", "energy_above_hull_meV_per_atom": 34, "magnetic_order": "none"}, "notes_on_the_results": {"notes": ["The basins leave out 2% of the cell, where the density is under 0.001 electrons per bohr³."]}, "run_times": {"this_property": ["Our DFT code, r²SCAN+rVV10 single point with Bader charges (22 atoms, 48 k-points): 35 s on 16 vCPUs (Intel Xeon)."]}}